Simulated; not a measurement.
{"formula": "CaAu8Ga2", "space_group": "C2/m", "property": "Mössbauer parameters", "of": {"nucleus": "197Au"}, "method": {"name": "r²SCAN", "program": "dft", "known_error": "Those of linear gold(I) were 11 to 38% too small, and those of square-planar gold(III) up to 1.9 mm/s off, most of all where the measured one is near zero."}, "notes": ["Spin–orbit coupling is left out, which can move the gradients at and beside Au. In our tests it moved some heavy elements' by next to nothing, and Bi's in Bi₂Se₃ by over half."], "caution": "Some of these results are doubtful; see the notes after them.", "values": {"sites": {"Au1": {"isomer_shift_mm_per_s": null, "quadrupole_splitting_mm_per_s": 0.53, "Vzz_1e21_V_per_m2": 5.01, "asymmetry": 0.18, "Vzz_axis": "at 54° to its shortest bond (to Ga)"}, "Au2": {"isomer_shift_mm_per_s": null, "quadrupole_splitting_mm_per_s": 1.3, "Vzz_1e21_V_per_m2": 11.5, "asymmetry": 0.62, "Vzz_axis": "at 88° to its shortest bond (to Ga)"}, "Au3": {"isomer_shift_mm_per_s": null, "quadrupole_splitting_mm_per_s": 1.76, "Vzz_1e21_V_per_m2": 16.3, "asymmetry": 0.34, "Vzz_axis": "at 53° to its shortest bond (to Ga)"}, "Au4": {"isomer_shift_mm_per_s": null, "quadrupole_splitting_mm_per_s": 1.25, "Vzz_1e21_V_per_m2": 11.4, "asymmetry": 0.45, "Vzz_axis": "at 41° to its shortest bond (to Ga)"}}}, "structure": {"cell": {"a": 16.565, "b": 3.646, "c": 7.285, "beta": 113.07}, "sites": [["Ca", "2a", 0, 0, 0], ["Au", "4i", 0.0935, 0, 0.452], ["Au", "4i", 0.1747, 0, 0.9624], ["Au", "4i", 0.331, 0, 0.7308], ["Au", "4i", 0.4525, 0, 0.2802], ["Ga", "4i", 0.2967, 0, 0.322]], "relaxed_in": "r²SCAN", "starting_structure": "a calculated one from the Alexandria database"}, "ground_state": {"method": "r²SCAN", "program": "dft", "energy_above_hull_meV_per_atom": 70, "magnetic_order": "none"}, "notes_on_the_results": {"notes": ["The parameters are for atoms at rest. Velocities are for the γ ray of 77.3 keV. The splitting has the sign of eQVzz, for the ground level's tabulated quadrupole moment Q of +547 mb (Stone, IAEA, INDC(NDS)-0833, 2021). A site's number counts its element's sites in the structure's order.", "At Au1 the isomer shift comes out as +1.37 mm/s.", "At Au1, a coarser mesh of k-points changes the quadrupole splitting by 0.04 mm/s.", "At Au2 the isomer shift comes out as +1.20 mm/s.", "At Au3 the isomer shift comes out as +1.92 mm/s.", "At Au4 the isomer shift comes out as +1.91 mm/s.", "By Löwdin's projections in the DFT code, Au2's d orbitals hold 9.69 electrons, and dxy + dx²−y² − (dxz + dyz)/2 − dz² is −0.02, with z along the axis of Vzz; Au3's d orbitals hold 9.68 electrons, and dxy + dx²−y² − (dxz + dyz)/2 − dz² is −0.02, with z along the axis of Vzz; Au4's d orbitals hold 9.70 electrons, and dxy + dx²−y² − (dxz + dyz)/2 − dz² is 0.00, with z along the axis of Vzz. These counts move charge from anions to cations, so they compare only between sites with like neighbours, and to about 0.03 electron. A positive imbalance makes Vzz more positive, but uneven p orbitals, which aren't counted, often outweigh it.", "The isomer shift is against a source in Pt, from the density at the nucleus by a straight line that is fitted to the measured shifts of 12 sites. It misses those by nearly a fifth of their range, so the shift isn't given as a value.", "The remaining notes are on the crystal's structure and ground state.", "Started from a learned potential's guess instead, DFT relaxes the crystal into another form, with space group C2/m and 18.76 Å³ per atom, which is 35 meV per atom lower, and which the energy above the hull doesn't count."]}, "run_times": {"this_property": ["r²SCAN single point with electric field gradients (11 atoms, 1,080 k-points): 58 s on 16 vCPUs (Intel Xeon).", "r²SCAN single point with electric field gradients on a coarser k-mesh as a check (11 atoms, 450 k-points): 41 s on 4 vCPUs (Intel Xeon).", "r²SCAN single point (11 atoms, 450 k-points): 15 s on 16 vCPUs (AMD EPYC).", "Together these used 22 vCPU-minutes."]}}